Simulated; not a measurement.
{"formula": "BaIn2Se4", "space_group": "Fddd", "property": "point defect", "of": {"defect": "Sn on In's site", "site": ["In", "32h", 0.1245, 0.2613, 0.7507]}, "method": {"name": "HSE06 supercell at one k-point, with the atoms held where r²SCAN+rVV10 left them after a search in PBEsol, and corrected for its size", "program": "VASP 6.6.1, with our DFT code for the band gap and the permittivities, and pydefect 0.10.1 for the correction"}, "notes": ["Charges from +1 to −1 were calculated, in a supercell of 56 atoms whose images lie 13.2 Å apart. There, at one mean-value k-point, away from Γ, VASP relaxed twelve defect structures with PBEsol, and then, with r²SCAN+rVV10, the best at each charge that the defect held. A relaxation stops, often at its first step in the second functional, once it is predicted to gain under 4 meV more in the first or 8 meV in the second, and that gain is counted. One that runs out of steps may have up to 50 meV left. The size correction (after Kumagai and Oba) uses a static permittivity of 8.0 to 10.6 by axis. Of two sites it is on the one that is lowest at a charge of +1, by 0.03 eV in PBEsol. Its other charges were started only there, and on another site its levels may differ.", "Only the nearest neighbours are listed, so longer bonds may be left out.", "The remaining notes are on the crystal's structure and ground state.", "The gap in r²SCAN+rVV10 is typically 20 to 30% too narrow, by our tests."], "caution": "Some of these results are doubtful; see the notes after them.", "structure": {"origin_choice": 2, "cell": {"a": 13.639, "b": 22.529, "c": 22.768}, "sites": [["Ba", "8a", 0.125, 0.125, 0.125], ["Ba", "8b", 0.125, 0.125, 0.625], ["Ba", "16g", 0.125, 0.125, 0.3726], ["In", "32h", 0.0868, 0.3043, 0.2498], ["In", "32h", 0.1245, 0.2613, 0.7507], ["Se", "32h", 0.001, 0.25, 0.3372], ["Se", "32h", 0.0014, 0.2504, 0.6633], ["Se", "32h", 0.0043, 0.0927, 0.2488], ["Se", "32h", 0.0166, 0.0853, 0.7512]], "relaxed_in": "r²SCAN+rVV10", "starting_structure": "a calculated one from the Materials Project"}, "values": {"host_band_gap_eV": 2.67, "stable_charges": [1, 0, -1], "transition_levels": [{"charges": "+1/0", "above_valence_band_eV": 2.03, "below_conduction_band_eV": 0.64}, {"charges": "0/-1", "above_valence_band_eV": 2.14, "below_conduction_band_eV": 0.53}]}, "ground_state": {"method": "r²SCAN+rVV10", "program": "our DFT code", "energy_above_hull_meV_per_atom": 0, "magnetic_order": "none"}, "notes_on_the_results": {"notes": ["VASP then ran HSE06 on three of the defect's structures and on the perfect cell, with the atoms held. Those are the states that were stable in r²SCAN or might become so, and the hybrid hasn't tested any other charge. The valence-band top is the perfect cell's highest level, moved by r²SCAN's step from its k-point to the true top, and the gap of 2.7 eV is HSE06's by our DFT code.", "As the Fermi level rises through the gap, the defect's charge goes from +1 to 0, then −1. (+1/0) lies 2.03 eV above the valence-band top and 0.64 eV below the conduction-band bottom. (0/−1) lies 2.14 eV above the valence-band top and 0.53 eV below the conduction-band bottom.", "Counting from the valence-band top, the study from r²SCAN+rVV10's energies, in the same gap, has (+1/0) at 1.86 eV; (0/−1) at 2.07 eV.", "At a charge of +1, it has 4 Se at 2.50 to 2.58 Å, where In had 4 Se at 2.55 to 2.63 Å. At a charge of 0, with one unpaired electron and 84% of the atoms' spin on one Sn and three Se, it has 4 Se at 2.66 to 2.72 Å, where In had 4 Se at 2.55 to 2.63 Å. At a charge of −1, it has 4 Se at 2.79 to 2.93 Å and 1 In at 3.38 Å, where In had 4 Se at 2.55 to 2.63 Å and 1 In at 3.44 Å, and lies 0.3 Å off the site.", "The charge 0 is stable by only 0.06 eV, which is within this method's error, so it may not be stable at all. HSE06 often makes so wide a gap too narrow, by a few tenths of an eV or, in the widest, by over 2 eV, so levels may lie further from one edge or both than is given, and one just inside the true gap may be missed."], "on_the_method": {"known_error": "Twenty donors' levels were 0.13 eV from measured ones on average, but the eight deeper than 0.1 eV were 0.3 off and the worst 1.2."}}, "run_times": {"this_property": ["Our DFT code, r²SCAN single point, 2 runs (56 atoms): 13 s (9 k-points) and 30 s (3×3×3 k-mesh) on 16 vCPUs (AMD EPYC).", "Our DFT code, r²SCAN single point with band energies, 3 runs (56 atoms): from 22 s (9 k-points, bands at 4 k-points) to 35 s (3×3×3 k-mesh, bands at 4 k-points) on 16 vCPUs (AMD EPYC), summing to 90 s.", "Our DFT code, HSE06 single point (56 atoms, 3 k-points): 6.6 min on 32 vCPUs (AMD EPYC).", "Our DFT code, r²SCAN DFPT Γ-point phonons, permittivity and Born charges with their ground state (56 atoms, 2×2×2 k-mesh, further k-points of its own for the field's response): 9.4 min on 16 vCPUs (AMD EPYC).", "pydefect, finite-size charge corrections, 13 runs: 2 to 3 s each on 4 vCPUs (AMD EPYC), summing to 32 s.", "Its runs, timed or not, include those on the perfect crystal, and the semilocal search for the defect's structures."]}}